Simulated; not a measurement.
{"formula": "Sr3MgPtO6", "space_group": "R-3c", "property": "point defect", "of": {"defect": "Mg on Sr's site"}, "method": {"name": "r²SCAN supercell at one k-point, searched from several starting structures in PBEsol, corrected for its size, and set against HSE06's band edges", "program": "VASP 6.6.1, with our DFT code for the band edges and the permittivity, and pydefect 0.10.1 for the correction"}, "notes": ["Charges from +2 to −2 were calculated, in a supercell of 66 atoms whose images lie 9.6 Å apart. There, at one mean-value k-point, away from Γ, VASP relaxed 20 defect structures with PBEsol, and then, with r²SCAN, the best at each charge that the defect held. A relaxation stops, often at its first step in the second functional, once it is predicted to gain under 4 meV more in the first or 8 meV in the second, and that gain is counted. One that runs out of steps may have up to 50 meV left. The size correction (after Kumagai and Oba) uses a static permittivity of 11.6 to 11.9 by axis.", "The band edges are HSE06's, by our DFT code, 4.5 eV apart. Aligned by the mean electrostatic potential, HSE06's valence-band top lies 0.89 eV below r²SCAN's, and its conduction-band bottom 0.49 eV above r²SCAN's, whose gap is 3.11 eV with the supercell's settings. These values leave out spin–orbit coupling, which narrows the ground state's gap by 0.07 eV. Unless it is said below, a deep level stays put while those edges move, so its depth changes by that edge's shift.", "An electron that might trap itself beside it wasn't sought. This Mg has its usual valence at a charge of 0, so at −2 the last electrons may be trapped on the host's atoms beside it. Only the nearest neighbours are listed, so longer bonds may be left out.", "The remaining notes are on the crystal's structure and ground state.", "In our tests on compounds of Rh, Ir, Pd, Pt or Au with oxygen or a halogen, the gap in r²SCAN was typically 30 to 50% narrower than HSE06's, which may itself be too wide."], "caution": "Some of these results are doubtful; see the notes after them.", "structure": {"cell": {"a": 9.637, "c": 11.114}, "sites": [["Sr", "18e", 0.3655, 0, 0.25], ["Mg", "6a", 0, 0, 0.25], ["Pt", "6b", 0, 0, 0], ["O", "36f", 0.0211, 0.1724, 0.3841]], "relaxed_in": "r²SCAN", "starting_structure": "a measured one from the Crystallography Open Database"}, "values": {"stable_charges": null, "transition_levels": null, "formation_energy_with_fermi_level_at_valence_band_top_eV": null, "formation_energy_with_fermi_level_in_mid_gap_eV": null}, "ground_state": {"method": "r²SCAN", "program": "our DFT code", "energy_above_hull_meV_per_atom": 0, "magnetic_order": "none"}, "notes_on_the_results": {"notes": ["The defect's levels aren't settled, since at a charge of −1 and −2 a run didn't finish or didn't settle.", "The study goes on without counting those runs of the defect, so none of the numbers below is settled. As the Fermi level rises through the gap, the defect's charge goes from +1 to 0, then −1, then −2. (+1/0) lies 0.59 eV above the valence-band top and 3.90 eV below the conduction-band bottom: its hole traps itself on a single Pt (one with 6 O neighbours). That comes from the closed shell's own orbital, counted from the band edge, which avoids the self-interaction that spreads such a carrier. This level moves with that edge, so HSE06's shift is no part of its depth. This study doesn't try the perfect crystal, which may trap a hole as deeply by itself. (0/−1) lies 3.11 eV above the valence-band top and 1.38 eV below the conduction-band bottom. (−1/−2) lies 3.32 eV above the valence-band top and 1.17 eV below the conduction-band bottom.", "At a charge of 0, it has 4 O at 2.04 to 2.18 Å, where Sr had 8 O at 2.47 to 2.72 Å (of which 4 O are now 2.87 to 3.27 Å away), and lies 0.5 Å off the site. At a charge of −1, with one unpaired electron and 56% of the atoms' spin on one Pt, it has 4 O at 1.98 to 2.13 Å, where Sr had 8 O at 2.47 to 2.72 Å (of which 4 O are now 3.03 to 3.27 Å away), and lies 0.5 Å off the site. At a charge of −2, it has 5 O at 1.91 to 2.82 Å, where Sr had 8 O at 2.47 to 2.72 Å (of which 3 O are now 3.16 to 3.29 Å away), and lies 0.6 Å off the site, and one O atom has moved 0.8 Å towards the defect's site. At a charge of +1 the defect has the trapped hole. 54% of its orbital is on one Pt, with 37% in all on four O nearby. The Pt's 6 bonds to O, of 2.01 to 2.06 Å, shorten by between 0.01 and 0.07 Å.", "Formation energy, not settled: 1.73 eV with the Fermi level in mid-gap (1.13 eV at the valence-band top and −0.82 eV at the conduction-band bottom), under the conditions of growth that favour the defect most, with chemical potentials, counted from the elements at 0 K, of −4.85 eV for Mg and −5.25 eV for Sr, in equilibrium with O₂ gas at 1000 K and 1 bar, solid MgO from the Materials Project and solid SrPt₂O₄ (structure by analogy). Under the conditions that favour it least, it costs 0.47 eV more. Where the energy is below zero, the defect would form until it had moved the Fermi level.", "At a charge of −1 the defect can capture a hole from the valence-band top, which frees 3.11 eV. Its luminescence isn't settled, since its levels aren't, so these numbers are only for information. The atoms then move, by 2.9 amu^½ Å in mass-weighted distance, and give 1.36 eV to phonons, so the emission peaks at 1.75 eV. Of that relaxation, 0.19 eV is the correction for the cell's size, mostly for the ions' polarisation beyond it. The motion and its forces are only those within the cell. By the forces that set off that motion, the phonons' mean energy is 50 meV, and so the Huang–Rhys factor is 27. That makes the band 0.61 eV wide at half its height in the cold, and 0.71 eV at 300 K. The two states' parabolas cross 0.57 eV up, which is the classical barrier to capture without light. Any error in HSE06's gap passes into these energies.", "At a charge of −1 and −2 at least one starting structure didn't settle, or rearranged the whole cell, and is left out."], "on_the_method": {"known_error": "This sort of defect wasn't checked systematically, but donors' levels deeper than 0.1 eV were 0.4 eV from measured ones on average, and anion vacancies' 0.6 eV; formation energies were 0.5 eV off for Schottky and Frenkel pairs, nearly all in halides, and a like calculation of neutral oxygen vacancies was 0.8 eV off."}}, "run_times": {"this_property": ["Our DFT code, r²SCAN single point (22 atoms, 32 k-points): 12 s on 4 vCPUs (AMD EPYC).", "Our DFT code, HSE06 single point with band energies (22 atoms, 3×3×3 k-mesh, bands at 3 k-points): 65 s on 16 vCPUs (AMD EPYC).", "Our DFT code, r²SCAN single point with band energies (22 atoms, 80 k-points, bands at 4 k-points): 21 s on 4 vCPUs (AMD EPYC).", "Our DFT code, r²SCAN DFPT Γ-point phonons, permittivity and Born charges with their ground state (22 atoms, 32 k-points, further k-points of its own for the field's response): 38 s on 16 vCPUs (AMD EPYC).", "pydefect, finite-size charge corrections, 33 runs: 2 to 4 s each on 4 vCPUs (AMD EPYC), summing to 82 s.", "Its runs, timed or not, include those on the perfect crystal, and any on an element, but not those behind its hull of competing phases."]}}